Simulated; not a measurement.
{"formula": "Rb4Al2S5", "space_group": "Pna2_1", "property": "large polarons", "method": {"name": "r²SCAN+rVV10, by Fröhlich's model and Feynman's solution of it, from the band masses, the Born charges and the vibrations at Γ, with the response to a field in r²SCAN", "program": "dft", "known_error": "In our tests on six simple semiconductors and halides, the electrons' coupling lay within 20% of the value that follows from measurements in five (listed by Devreese, arXiv:cond-mat/0004497) and was half of it in CuCl (whose measured phonon we took from memory), and holes, edges of d or f bands and compounds of Pb, Bi or Po weren't tested."}, "notes": ["Masses are in electron masses, at the polar phonons' energy from each band edge, and α is the Fröhlich coupling. The model leaves out short-range forces, which can trap a carrier whatever its α.", "Here k is in the reciprocal vectors of the cell that is given.", "The remaining notes are on the crystal's structure and ground state.", "The gap in r²SCAN+rVV10 is typically 20 to 30% too narrow, by our tests."], "structure": {"cell": {"a": 11.454, "b": 11.455, "c": 9.58}, "sites": [["Rb", "4a", 0.0177, 0.1087, 0], ["Rb", "4a", 0.0533, 0.5779, 0.4778], ["Rb", "4a", 0.2428, 0.3895, 0.739], ["Rb", "4a", 0.2462, 0.0751, 0.6318], ["Al", "4a", 0.0403, 0.7809, 0.9467], ["Al", "4a", 0.2502, 0.7368, 0.7646], ["S", "4a", 0.0081, 0.7467, 0.1702], ["S", "4a", 0.0887, 0.6245, 0.8143], ["S", "4a", 0.102, 0.1177, 0.3364], ["S", "4a", 0.2088, 0.8894, 0.908], ["S", "4a", 0.2366, 0.2869, 0.0437]], "relaxed_in": "r²SCAN+rVV10", "starting_structure": "a calculated one from the Materials Project"}, "values": {"electron_frohlich_coupling": 2.54, "electron_polaron_binding_meV": 59, "electron_polaron_mass_m_e": 0.56, "hole_frohlich_coupling": 10.5, "hole_polaron_binding_meV": null, "hole_polaron_mass_m_e": null, "mean_longitudinal_polar_phonon_meV": 22}, "ground_state": {"method": "r²SCAN+rVV10", "program": "dft", "energy_above_hull_meV_per_atom": 0, "magnetic_order": "none"}, "notes_on_the_results": {"notes": ["ε∞ is 3.37 and ε₀ is 7.58, and 1/ε∞ − 1/ε₀, as a mean over directions, is 0.165. The longitudinal polar modes that screen most lie between 7 and 62 meV. One mean stands for them only roughly.", "Electrons, at Γ: the conductivity mass is 0.34, and α uses ⟨√m⟩² = 0.34. Summed over the polar modes, α is 2.54, and with a mean phonon of 22 meV the length √(ħ/2mω) is 22.5 Å. The polaron is bound by 58.7 meV, and its mass is 0.56.", "Holes, at the zone-boundary point k = (0, 0.5, 0.5): the conductivity mass is 6.0, and α uses ⟨√m⟩² = 5.6, over 2 bands. Summed over the polar modes, α is 10.50, and with a mean phonon of 22 meV the length √(ħ/2mω) is 5.6 Å. The polaron is bound by 320 meV, and its mass is 1100. With the band's anisotropy, the coupling adds to the polaron's mass, to first order, as α = 12.68 would in a round band. The bands' mixing, which is left out, would make the polaron heavier. By direction and band, the masses run from about 2.1 to 24 or more, so one mass stands for them only roughly. The polaron's binding and mass count as no value, since so strongly coupled a carrier may well trap itself and hop, which a large polaron's model doesn't describe. At Γ the valence bands are within 0.05 eV of this edge, which a parabola with that conductivity mass wouldn't be, so the holes' values are rough.", "Each band within 0.12 eV of an edge is calculated out to 0.4 Å⁻¹ from it, and interpolated smoothly between the calculated directions. The conductivity mass is from the carriers' mean squared speed in those bands, by Boltzmann's weights. Their kT is set to two fifths of the phonons' energy, so that a parabolic band's current would be carried at that energy.", "For the coupling and the range of masses, a band is taken as a parabola in each direction, which understates α and the polaron's mass where it flattens further out. Where it doesn't reach the phonons' energy, the parabola is fitted where it comes nearest to that, and is rough. In the coupling, a split-off band counts by its Boltzmann factor at 300 K, or is left out if it's over 0.04 eV away and flat in some direction. A polaron's mass is the conductivity mass times the factor that Feynman's whole solution gives for the ellipsoid that best fits its band."]}, "run_times": {"this_property": ["r²SCAN+rVV10 finite-difference Γ-point phonons with their ground state (44 atoms, 8 k-points): 16 min on 16 vCPUs (Intel Xeon).", "r²SCAN DFPT permittivity and Born charges with their ground state (44 atoms, 8 k-points, further k-points of its own for the field's response): 70 s on 16 vCPUs (Intel Xeon).", "r²SCAN+rVV10 single point with band energies, 2 runs (44 atoms, 8 k-points, bands at 56 k-points): 2.5 to 2.8 min each on 16 vCPUs (Intel Xeon).", "Together these used 6.0 vCPU-hours."]}}